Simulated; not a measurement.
{"formula": "C7H5NO5", "space_group": "P-1", "property": "refractive index and optical absorption", "method": {"name": "r²SCAN+rVV10 by independent particles, moved to HSE06's gap, without excitons, local fields, phonons or spin–orbit coupling", "program": "dft", "known_error": "In our tests on three crystals of molecules or rare-gas atoms the refractive index was 6 to 9% too high, partly because their relaxed cells are denser than the measured ones."}, "notes": ["Local fields, which are strong in a molecule or a molecular ion, would lower the index most along its bonds, and can halve the birefringence, though they hardly changed a carbonate's.", "The onsets rest on HSE06's gap, which is too narrow in such crystals, and leave out excitons, which lower a real edge and so take back much of that error, or reverse it. In our two tests, that gap lay 0.3 and 0.4 eV above the measured edge of absorption.", "Coordinates of k are in the reciprocal axes of the conventional cell.", "The remaining notes are on the crystal's structure and ground state.", "In a crystal of molecules, the gap in r²SCAN+rVV10 was typically 35 to 45% narrower than by G₀W₀ in our tests."], "structure": {"cell": {"a": 5.031, "b": 8.6, "c": 9.19, "alpha": 61.97, "beta": 74.94, "gamma": 83.73}, "sites": [["C", "2i", 0.0637, 0.2053, 0.1983], ["C", "2i", 0.0731, 0.7085, 0.5802], ["C", "2i", 0.0989, 0.1971, 0.3471], ["C", "2i", 0.1497, 0.6911, 0.8753], ["C", "2i", 0.2478, 0.1097, 0.1171], ["C", "2i", 0.2822, 0.6044, 0.6527], ["C", "2i", 0.3209, 0.5966, 0.7985], ["H", "2i", 0.0518, 0.7424, 0.0612], ["H", "2i", 0.2606, 0.1184, 0.4047], ["H", "2i", 0.4113, 0.5286, 0.5963], ["H", "2i", 0.4808, 0.5153, 0.857], ["H", "2i", 0.4486, 0.0475, 0.8647], ["O", "2i", 0.1575, 0.194, 0.6321], ["O", "2i", 0.1949, 0.6396, 0.358], ["O", "2i", 0.1958, 0.6772, 0.0168], ["O", "2i", 0.2343, 0.1271, 0.977], ["O", "2i", 0.4238, 0.0077, 0.2018], ["N", "2i", 0.0339, 0.7181, 0.4261]], "relaxed_in": "r²SCAN+rVV10", "starting_structure": "a measured one from the Crystallography Open Database"}, "values": {"refractive_index_at_long_wavelengths": 1.87, "electronic_permittivity": 3.51, "refractive_index_at_589_nm": 1.97, "refractive_index_at_589_nm_by_polarisation": {"at 48° from b": 1.47, "at 39° from a": 2.04, "at 4° from c": 2.31}, "birefringence_at_long_wavelengths": 0.68, "birefringence_at_589_nm": 0.837, "abbe_number": 11, "onset_of_direct_absorption_at_1_per_μm_eV": 3.49, "onset_above_band_gap_eV": 0.02, "onset_of_direct_absorption_at_10_per_μm_eV": 3.54, "direct_absorption_at_589_nm_per_μm": 0, "efficiency_of_an_ideal_solar_cell_0.5_μm_thick_by_direct_absorption_percent": 1.3}, "ground_state": {"method": "r²SCAN+rVV10", "program": "dft", "energy_above_hull_meV_per_atom": 349, "magnetic_order": "none"}, "notes_on_the_results": {"notes": ["Every transition is moved up by 0.81 eV, which makes the least direct gap 3.49 eV, as in HSE06. That is also its band gap, to within 0.02 eV.", "The transition across r²SCAN+rVV10's least direct gap, at the zone-boundary point k = (0.5, −0.5, 0), is weak: its Kane energy 2|p|²/m is 0.86 eV, as a mean over polarisations. The first transition at that point whose mean Kane energy is 1 eV or more lies 0.36 eV higher. But absorption is strong just above that gap, so the transition across the least direct gap doesn't describe the edge.", "Some polarisation reaches 1 per μm at 3.49 eV, and at 3.71 eV all of them do, a spread of 0.21 eV. The first polarisation lies at 18° from c and the last at 45° from a, 89° apart.", "Up to 10 eV, the mean ε₂, smoothed by 0.1 eV, has 6 peaks, of which the lowest in energy and the most prominent are 5.6 at 3.8 eV, 2.9 at 4.5 eV, 4.6 at 5.5 eV and 2.0 at 6.7 eV."]}, "run_times": {"this_property": ["HSE06 single point with band energies (36 atoms, 45 k-points, bands at 8 k-points): 20 s on 32 vCPUs (AMD EPYC).", "r²SCAN+rVV10 single point with independent-particle optics (36 atoms, 54 k-points, 153 bands, k·p interpolation between the k-points): 24 s on 16 vCPUs (AMD EPYC).", "r²SCAN+rVV10 single point with independent-particle optics (36 atoms, 54 k-points, 1 k-point for the optics, 50 empty bands): 23 s on 16 vCPUs (AMD EPYC).", "Together these used 23 vCPU-minutes."]}}